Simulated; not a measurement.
{"formula": "Nb3Te3Se", "space_group": "P6_3/m", "property": "random alloy", "of": {"alloy": "Nb3(Te1-xSex)4", "x": 0.25}, "method": {"name": "r²SCAN+rVV10 on a special quasirandom cell of 56 atoms, at 0 K and without the entropy of mixing", "program": "The DFT code, and icet 4.0 for the arrangement", "known_error": "We have no test on such alloys, and in our tests on eight alloys of two metals, the mixing energy missed the measured or fitted one by 17 meV per atom on average, and by 48 in Cu–Au."}, "notes": ["Neither end member was found to have moments, and the cell was calculated without spin.", "The distances are means over each shared site's 4 or 6 nearest atoms.", "Se is spread evenly over 2 kinds of site, though real atoms may prefer one.", "The formation energy is relative to bcc Nb, trigonal Te and trigonal Se."], "values": {"mixing_energy_meV_per_atom": 17.8, "interaction_parameter_eV_per_shared_site": 0.166, "formation_energy_eV_per_atom": -0.661, "density_g_per_cm3": 7.03, "volume_Å3_per_atom": 24.98, "volume_above_vegards_law_percent": 0.4, "mean_nearest_neighbour_distances_Å": {"Nb–Te": 2.85, "Nb–Se": 2.72}}, "structure": {"cell": {"a": 10.582, "c": 3.606}, "sites": [["Nb", "6h", 0.4887, 0.1027, 0.25], [{"Te": 0.75, "Se": 0.25}, "2c", "1/3", "2/3", 0.25], [{"Te": 0.75, "Se": 0.25}, "6h", 0.3378, 0.2745, 0.25]], "relaxed_in": "r²SCAN+rVV10", "starting_structure": "one between the relaxed Nb3Te4 and Nb3Se4, both begun in the structure of Nb3Te4, which is a measured one from the Crystallography Open Database"}, "ground_state": {"method": "r²SCAN+rVV10", "program": "dft", "energy_above_hull_meV_per_atom": 18}, "notes_on_the_results": {"notes": ["The mixing energy takes the end members on the cell's own k-points, and would be 17.2 meV per atom with them on their usual meshes. In our tests on small cells of metals, the k-points left errors of up to 4 meV per atom in the mixing energy.", "The structure is the supercell's average, in Nb3Te4's symmetry, and the atoms lie up to 0.21 Å from its sites. A learned potential took the relaxation's first steps, and DFT finished it."]}, "run_times": {"this_property": ["r²SCAN+rVV10 single point, 5 runs (14 atoms): from 16 s to 55 s (both of those: 160 k-points, spin-polarised, light settings) on 4 vCPUs, summing to 3.0 min.", "r²SCAN+rVV10 relaxation (14 atoms, 160 k-points, 6 steps): 4 s on one H100 GPU.", "r²SCAN+rVV10 single point with band energies (14 atoms, 176 k-points, bands at 80 k-points): 14 s on 16 vCPUs (AMD EPYC).", "r²SCAN+rVV10 single point with density of states (14 atoms, 72 k-points, 576-point k-mesh for the density of states): 21 s on 4 vCPUs (Intel Xeon 6975P-C).", "r²SCAN+rVV10+SOC single point with density of states (14 atoms, 72 k-points, 576-point k-mesh for the density of states): 1.9 min on 16 vCPUs (AMD EPYC).", "The learned potential PET-MAD, first guess at the structure, which DFT may not use (14 atoms): 10 s on 4 vCPUs (Intel Xeon).", "r²SCAN+rVV10 single point, 2 runs (14 atoms): 15 s (160 k-points, light settings) and 22 s (63 k-points, spin-polarised) on 4 vCPUs (AMD EPYC).", "r²SCAN+rVV10 single point, 6 runs: from 9 s (14 atoms, 160 k-points, spin-polarised, light settings) to 3.1 min (56 atoms, 80 k-points) on 16 vCPUs (AMD EPYC), summing to 4.7 min.", "r²SCAN+rVV10 relaxation, 2 runs (7 steps): 13 s (14 atoms, 176 k-points) and 5.5 min (56 atoms, 48 k-points) on 16 vCPUs (AMD EPYC).", "r²SCAN+rVV10 single point with band energies (14 atoms, 176 k-points, bands at 122 k-points): 18 s on 16 vCPUs (AMD EPYC).", "The learned potential PET-MAD, relaxations of the shaken end members, with the choice of their supercell (56 atoms): 29 s on 4 vCPUs (Intel Xeon).", "icet and the learned potential PET-MAD, search for a special quasirandom structure, and its relaxation to start DFT from (56 atoms): 48 s on 4 vCPUs (Intel Xeon).", "Together these used 3.8 vCPU-hours and 4 s of an H100.", "Of these, the runs added for a random alloy's supercell (methods run: r²SCAN+rVV10, a learned potential) used 3.3 vCPU-hours and 4 s of an H100.", "A calculation may also rest on runs that weren't added for it.", "Its runs, timed or not, include those on its pure end members."]}}